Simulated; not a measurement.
{"formula": "AgNiAlF6", "space_group": "P-31c", "property": "orbital make-up of the electronic states", "method": {"name": "r²SCAN+U (U = 2.4 eV on Ni), with Löwdin's projections of the states", "program": "our DFT code", "known_error": "In our tests on eleven compounds of Cr to Ni, VASP's U, which acts on other orbitals than our DFT code's, gave the d states 1 to 9 points more of the valence edge, in one made the lowest empty state another band's, and moved the d states' centre up by up to 0.4 eV and the anion's p down by up to 0.6 in the five where those were compared, while another choice of orbitals often changes a share by 10 to 60% of itself."}, "notes": ["Our DFT code projects the states on free atoms' orbitals, made orthogonal by Löwdin's method, and our own script averages over energy, so counts and shares are approximate.", "A shell's centre is the mean energy of the middle 80% of its filled states, over all its element's atoms, and its marks are the means around their 10% and 90% points. Its count includes its share of the bonds, so a formally empty shell has one too.", "What a shell has below the lowest energy that is counted, as in the 2s bands of N, O and F, is left out, so its count can be short.", "Energies are from the valence-band top, and states are counted down to −12 eV. A shell may have gaps between its marks, so its centre is a mean and needn't be a level. Weight in a distant band can pull a mark far out, and the centre too.", "The U lowers the filled states of the shell that it acts on and raises the empty ones, so these figures depend on its size.", "The shares of the highest filled and the lowest empty state are means over any states that are degenerate with them. Those within 0.3 eV can differ, since a flatter band nearby can outweigh that state.", "The remaining notes are on the crystal's structure and ground state.", "In our tests on five chlorides and bromides, the gap in r²SCAN with a U was up to 1.5 eV too narrow. We have tested no fluoride, whose gap may be several eV too narrow.", "r²SCAN+U can choose the wrong magnetic order, or give one to a crystal that really has none."], "caution": "Some of these results are doubtful; see the notes after them.", "structure": {"cell": {"a": 5.107, "c": 10.384}, "sites": [["Ag", "2b", 0, 0, 0], ["Ni", "2c", "1/3", "2/3", 0.25], ["Al", "2d", "2/3", "1/3", 0.25], ["F", "12i", 0.0284, 0.385, 0.6517]], "relaxed_in": "r²SCAN+U (U = 2.4 eV on Ni)", "starting_structure": "a calculated one from the Alexandria database"}, "values": {"filled_shells": {"Ag 4d": {"electrons_per_atom": 10.0, "centre_eV": -0.55, "lower_mark_eV": -1.6, "upper_mark_eV": -0.1}, "Ni 3d": {"electrons_per_atom": 8.1, "centre_eV": -3.05, "lower_mark_eV": -6.2, "upper_mark_eV": -1.8}, "Al 3p": {"electrons_per_atom": 0.5, "centre_eV": -5.81, "lower_mark_eV": -6.5, "upper_mark_eV": -3.7}, "F 2p": {"electrons_per_atom": 5.7, "centre_eV": -4.62, "lower_mark_eV": -6.4, "upper_mark_eV": -2.9}}, "shares_within_0.3_eV_of_the_valence_band_top_percent": {"Ag 4d": 87, "F 2p": 11, "Ni 3d": 1, "the rest": 1}, "shares_within_0.3_eV_of_the_conduction_band_bottom_percent": {"F 2p": 2, "Al 3p": 2, "Ni 3d": 1, "the rest": 96}, "shares_of_the_highest_filled_state_percent": {"Ag 4d": 83, "F 2p": 16, "Ni 3d": 1, "the rest": 1}, "shares_of_the_lowest_empty_state_percent": {"the rest": 100}, "other_spins_edge_below_the_valence_band_top_eV": 0.03, "other_spins_edge_above_the_conduction_band_bottom_eV": 0.07, "top_and_bottom_have_opposite_spins": false}, "ground_state": {"method": "r²SCAN+U", "program": "our DFT code", "energy_above_hull_meV_per_atom": 36, "magnetic_order": "ferromagnetic", "kind_of_order_is_decided_in_this_method": false}, "notes_on_the_results": {"notes": ["The rest of the states lies in shells that aren't named, such as most elements' outer s, or in no orbital, as between the atoms. At the conduction-band bottom it is so large that the named shells are a poor description. Most metals' empty p shells aren't projected on, so their neighbours' counts and shares take in part of that weight.", "The remaining notes are on the crystal's structure and ground state.", "The magnetic order is undecided, since the lowest states are too close to rank with confidence."]}, "run_times": {"this_property": ["Our DFT code, r²SCAN+U single point with density of states (18 atoms, 108 k-points, 1,014-point k-mesh for the density of states, spin-polarised): 44 s on 16 vCPUs (AMD EPYC)."]}}